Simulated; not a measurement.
{"formula": "BaNiRh2", "space_group": "R-3m", "property": "magnetic ground state among collinear orders", "method": {"name": "r²SCAN", "program": "dft", "known_error": "On metals of V to Ni other than oxides and halides in our tests, it told rightly whether a magnet has a net moment or is an antiferromagnet in 82 of 96, made strong magnets' net moments 14% too large on average, and gave moments to 13 of 22 that have no magnetic order. Its competing phases and elements may have used any of our builds. Put on one zero, their energies agreed within 0.13 meV per atom in nine of ten, but about one magnetic run in fifty ended in another state."}, "notes": ["The moments are spins alone, and a site's is that within a sphere whose radius is about 0.4 of its atom's shortest bond.", "Plain r²SCAN's moments in the antiferromagnetic metals that we tested were about right where the measured ones are large, but 1 to 2 μB too high where those are about 2 μB or less. Plain r²SCAN also gives moments, small or large, to many metals that have no magnetic order."], "caution": "Some of these results are doubtful; see the notes after them.", "values": {"magnetic_order": "antiferromagnetic", "kind_of_order_is_decided_in_this_method": false, "net_moment_μB_per_formula_unit": 0.0, "site_moments_μB": {"Ni": [0.67, -0.67], "Rh": [0.45, -0.45]}, "list_of_orders": [{"order": "the ground state's order (spins opposed in none of the Ni–Ni pairs at 4.33 Å, all of the Ni–Rh pairs at 5.29 Å, all of the Ni–Ni pairs at 7.45 Å and none at 7.50 Å)", "energy_meV_per_magnetic_atom": -3.4}, {"order": "parallel spins", "energy_meV_per_magnetic_atom": 0}, {"order": "spins opposed in 2/3 of the Ni–Ni pairs at 4.33 Å, 1/3 at 7.45 Å and 1/3 at 7.50 Å (no moment on Rh)", "energy_meV_per_magnetic_atom": 24}]}, "structure": {"cell": {"a": 4.328, "c": 16.57}, "sites": [["Ba", "3a", 0, 0, 0], ["Ni", "3b", 0, 0, 0.5], ["Rh", "6c", 0, 0, 0.1808]], "relaxed_in": "r²SCAN", "starting_structure": "a calculated one from the Alexandria database"}, "ground_state": {"method": "r²SCAN", "program": "dft", "energy_above_hull_meV_per_atom": 58}, "notes_on_the_results": {"notes": ["By their coarse meshes of k-points, the list's energies can be several meV off.", "The magnetic order is undecided, since the lowest states are too close to rank with confidence. One of them has a net moment of 1.3 μB per formula unit, and the values are for another. Spins are parallel out to 5.02 Å, and opposed in all of the Ni–Rh pairs at 5.29 Å and in all of the Rh–Rh pairs at 5.64 Å. The spins form alternating (001) layers, 5.5 Å apart.", "This is the lowest state found from 12 collinear starts. The list's distances and energies, per Ni or Rh atom, are from rougher runs with fewer k-points, on the structure relaxed from parallel spins. With the full k-points, and relaxed only where that promised a gain, this state lies 3.4 meV per Ni or Rh atom below parallel spins. Relaxing this order promised next to no gain, so its structure is the one to which the parallel start relaxed. The list leaves out further states, from +24 up."]}}